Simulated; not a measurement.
{"material": "amorphous Si₅₇Al₄₃ oxynitride with 10% N", "family": "silicate glasses and oxynitrides", "design": {"base": "Al", "second": "Si", "second_percent": 57, "third": null, "third_percent": 0, "fourth": null, "fourth_percent": 0, "nitrogen": 10}, "nominal_atomic_percent": {"Al": 15.93, "N": 6.3, "O": 56.67, "Si": 21.11}, "method": "One cell of this glass, which learned potentials quenched from the melt and DFT then relaxed. One cell's values scatter about the glass's. Springs kept the hot anions from pairing. So fast a quench leaves more disorder than a real glass has, and the composition may really crystallise or unmix. VASP then calculated the cells in r²SCAN+rVV10 at one k-point, without spin. A cell counts as relaxed if no force is over 0.15 eV/Å. A learned potential proposes how the ions follow a strain or a field, and directions in which it slides are pinned. That can leave one cell's modulus a fifth too high. The moduli are Voigt's averages, an upper bound. Neighbours are counted within 1.32 times the cation's usual distance to its three nearest anions, and their means are over the cations. The mean bond length averages each kind of bond's median. The formation energy is from the elements' crystals and molecules, whose runs had their own cutoff and k-meshes, with no correction. The electrons' responses are plain r²SCAN's. The spectrum is of independent electrons on a finer mesh, with the empty bands raised by HSE06's shift. Tauc's line is fitted where α is 30,000 to 200,000 per cm, and no gap is given where it ends well below the cells' lowest transitions. The index is at 633 nm, from ε∞ in a finite field, with that spectrum's dispersion.", "check_against_measurements": {"summary": "Against measurements on dense films and bulk glasses of oxides and oxynitrides, this method's mean error, and its root-mean-square error in a change, were: density 1% low and 5% (45 cases); Young's modulus 18% low and 21% (29 cases); index 1% high and 3% (34 cases); dielectric constant κ 3% low and 37% (76 cases); Tauc gap 13% low and 23% (31 cases, and 1 with no value). Over amorphous materials of all sorts, they were 1% high and 2% for 50 bond lengths, and 1% high and 13% for 53 coordination numbers. No formation energy or thermal conductivity was compared.", "properties": {"density": {"bar": "met", "least_change_taken_as_resolved": "12%"}, "Young's modulus": {"bar": "missed, with an error in a change of 21% (23% among films), against a bar of 11% and 64% for predicting no change", "least_change_taken_as_resolved": "26%"}, "refractive index": {"bar": "missed, with an error in a change of 4.1% among films, against a bar of 3.5% and 19% for predicting no change", "least_change_taken_as_resolved": "7%"}, "dielectric constant κ": {"bar": "missed, with an error in a change of 37% (45% among films), against a bar of 15% and 90% for predicting no change", "least_change_taken_as_resolved": "45%"}, "Tauc gap": {"bar": "missed, with an error in a change of 23%, against a bar of 9% and 39% for predicting no change", "least_change_taken_as_resolved": "26%"}, "mean bond length": {"bar": "missed, with an error in a change of 2.7% among films, against a bar of 2% and 22% for predicting no change", "least_change_taken_as_resolved": "4%"}, "mean coordination number": {"bar": "missed, with an error in a change of 13% (15% among films), against a bar of 10% and 69% for predicting no change", "least_change_taken_as_resolved": "17%"}}}, "atoms_in_the_cell": {"Al": 17, "N": 7, "O": 59, "Si": 22}, "density_g_per_cm3": 2.774, "youngs_modulus_gpa": 116.648, "mean_coordination": 4.077, "mean_bond_length_angstrom": 1.714, "formation_energy_ev_per_atom": -2.809, "static_dielectric_constant": 6.428, "refractive_index": 1.635, "tauc_gap_ev": 6.097, "bulk_modulus_gpa": 78.499, "shear_modulus_gpa": 46.572, "electronic_dielectric_constant": 2.632, "hse06_gap_between_levels_at_gamma_ev": 5.034, "failures": [], "structure_from_the_learned_potential": {"cubic_cell_side_angstrom": 10.847, "positions_angstrom": {"Al": [[9.677, 2.386, 8.912], [0.855, 5.336, 1.943], [9.176, 10.744, 1.221], [0.215, 9.133, 9.632], [5.404, 4.832, 1.143], [0.853, 8.986, 4.682], [6.609, 1.757, 1.116], [10.654, 5.819, 9.991], [6.947, 2.243, 8.271], [6.367, 7.641, 1.816], [0.057, 2.198, 2.575], [4.12, 0.601, 9.585], [3.574, 9.267, 4.087], [6.227, 4.022, 5.813], [2.508, 9.395, 7.257], [2.453, 6.257, 4.683], [3.628, 6.643, 2.374]], "N": [[10.247, 7.474, 9.446], [5.395, 9.565, 4.399], [10.164, 2.682, 7.157], [10.559, 6.762, 1.676], [5.24, 1.722, 8.523], [5.92, 9.352, 1.722], [6.792, 9.572, 9.622]], "O": [[1.214, 9.06, 0.43], [4.906, 4.255, 6.921], [3.59, 7.463, 4.03], [7.847, 2.853, 0.653], [0.07, 2.064, 10.087], [6.506, 4.968, 10.687], [2.443, 0.786, 9.964], [2.963, 4.776, 5.357], [0.292, 5.033, 6.237], [9.106, 3.538, 4.665], [9.65, 7.212, 6.791], [3.666, 10.709, 7.737], [4.162, 9.747, 10.452], [5.963, 1.051, 2.792], [5.8, 0.47, 6.253], [8.136, 3.484, 9.089], [3.688, 2.115, 6.17], [1.227, 8.623, 3.034], [5.541, 3.204, 1.804], [3.45, 8.038, 1.422], [7.498, 0.215, 0.691], [7.879, 7.285, 1.191], [3.741, 5.245, 0.778], [2.501, 3.261, 10.433], [10.828, 4.539, 8.817], [9.603, 1.28, 2.064], [9.656, 10.283, 10.294], [5.766, 8.779, 7.137], [8.288, 1.053, 8.753], [8.899, 1.054, 5.317], [5.114, 7.323, 9.154], [1.008, 7.23, 5.266], [8.996, 9.397, 8.085], [7.74, 9.6, 5.809], [1.12, 9.58, 8.249], [2.212, 5.744, 2.948], [10.15, 9.626, 4.852], [5.419, 6.254, 2.247], [1.08, 1.416, 3.804], [9.629, 6.147, 4.447], [1.29, 5.464, 0.136], [3.507, 2.254, 3.107], [3.104, 10.554, 2.949], [2.059, 3.562, 7.445], [7.441, 2.863, 6.628], [1.557, 1.574, 1.432], [3.159, 7.701, 7.31], [8.304, 5.159, 2.59], [5.666, 3.129, 4.448], [7.207, 5.263, 5.089], [0.117, 3.876, 2.299], [7.885, 10.318, 3.42], [9.803, 9.285, 1.84], [7.607, 7.253, 8.415], [5.314, 0.877, 0.181], [2.358, 9.555, 5.443], [3.211, 5.465, 9.022], [2.617, 7.759, 9.796], [9.134, 5.184, 0.091]], "Si": [[10.518, 6.41, 5.749], [7.86, 4.13, 10.571], [8.988, 2.524, 5.941], [8.762, 10.374, 4.827], [2.708, 4.836, 10.429], [6.016, 10.186, 0.224], [2.922, 8.781, 0.144], [6.273, 10.252, 3.13], [0.248, 8.402, 1.796], [5.078, 2.432, 3.197], [3.568, 7.038, 8.702], [3.408, 3.725, 6.493], [0.477, 3.923, 7.39], [6.317, 8.23, 8.566], [2.361, 1.119, 2.895], [4.56, 1.105, 7.096], [6.149, 9.762, 5.914], [8.985, 6.185, 1.504], [8.512, 4.993, 4.206], [1.582, 1.922, 10.638], [8.357, 10.315, 9.257], [9.148, 7.761, 8.213]]}}, "structure_relaxed_by_dft": {"cubic_cell_side_angstrom": 10.825, "positions_angstrom": {"Al": [[9.657, 2.39, 8.891], [0.85, 5.327, 1.943], [9.159, 10.73, 1.218], [0.213, 9.122, 9.609], [5.406, 4.826, 1.139], [0.861, 8.967, 4.675], [6.603, 1.756, 1.111], [10.639, 5.802, 9.957], [6.929, 2.245, 8.254], [6.357, 7.631, 1.809], [0.044, 2.204, 2.59], [4.111, 0.603, 9.565], [3.568, 9.24, 4.066], [6.217, 4.026, 5.806], [2.505, 9.383, 7.24], [2.453, 6.239, 4.678], [3.628, 6.619, 2.371]], "N": [[10.231, 7.462, 9.429], [5.382, 9.529, 4.39], [10.141, 2.662, 7.13], [10.54, 6.758, 1.681], [5.221, 1.729, 8.512], [5.895, 9.335, 1.716], [6.778, 9.547, 9.6]], "O": [[1.213, 9.056, 0.43], [4.895, 4.241, 6.92], [3.592, 7.437, 4.027], [7.842, 2.85, 0.642], [0.061, 2.06, 10.076], [6.497, 4.97, 10.655], [2.432, 0.76, 9.964], [2.962, 4.754, 5.337], [0.293, 5.02, 6.219], [9.075, 3.525, 4.639], [9.627, 7.196, 6.77], [3.661, 10.686, 7.731], [4.164, 9.725, 10.429], [5.958, 1.052, 2.788], [5.8, 0.455, 6.25], [8.121, 3.49, 9.058], [3.683, 2.098, 6.142], [1.238, 8.618, 3.029], [5.538, 3.199, 1.793], [3.436, 8.013, 1.422], [7.486, 0.213, 0.682], [7.863, 7.285, 1.157], [3.739, 5.232, 0.781], [2.502, 3.241, 10.41], [10.801, 4.513, 8.796], [9.568, 1.282, 2.082], [9.645, 10.268, 10.277], [5.743, 8.742, 7.125], [8.264, 1.058, 8.739], [8.857, 1.044, 5.304], [5.098, 7.3, 9.155], [1.012, 7.217, 5.252], [8.98, 9.384, 8.069], [7.729, 9.551, 5.798], [1.115, 9.569, 8.226], [2.207, 5.73, 2.944], [10.139, 9.604, 4.846], [5.418, 6.242, 2.248], [1.074, 1.427, 3.816], [9.613, 6.132, 4.423], [1.284, 5.444, 0.137], [3.5, 2.264, 3.102], [3.101, 10.539, 2.939], [2.057, 3.543, 7.431], [7.424, 2.861, 6.613], [1.54, 1.575, 1.441], [3.143, 7.683, 7.292], [8.27, 5.16, 2.572], [5.666, 3.135, 4.439], [7.19, 5.273, 5.087], [0.104, 3.875, 2.303], [7.869, 10.282, 3.409], [9.784, 9.278, 1.843], [7.592, 7.227, 8.399], [5.3, 0.884, 0.18], [2.364, 9.539, 5.429], [3.193, 5.448, 9.0], [2.604, 7.744, 9.779], [9.126, 5.178, 0.088]], "Si": [[10.497, 6.396, 5.729], [7.853, 4.134, 10.542], [8.959, 2.515, 5.922], [8.742, 10.339, 4.816], [2.703, 4.819, 10.411], [5.995, 10.164, 0.219], [2.914, 8.769, 0.147], [6.256, 10.227, 3.125], [0.251, 8.393, 1.795], [5.074, 2.432, 3.19], [3.556, 7.019, 8.685], [3.402, 3.706, 6.477], [0.473, 3.901, 7.365], [6.302, 8.204, 8.554], [2.354, 1.126, 2.898], [4.559, 1.102, 7.086], [6.136, 9.721, 5.902], [8.971, 6.188, 1.493], [8.484, 4.988, 4.188], [1.573, 1.91, 10.622], [8.338, 10.3, 9.244], [9.132, 7.746, 8.196]]}}, "run_times": ["melt and quench on the learned potential PET-MAD-S 1.6 (with VASP's single points, to correct its pressure), 6 runs (100 to 105 atoms): 2,921 to 9,034 s each on 4 vCPUs (AMD EPYC, Intel Xeon).", "r²SCAN+rVV10 relaxation in VASP, 6 runs (100 to 105 atoms): 191 to 633 s each on 16 vCPUs (AMD EPYC, Intel Xeon).", "r²SCAN response to a field in VASP, 4 runs (100 to 105 atoms): 452 to 1,020 s each on 16 vCPUs (AMD EPYC, Intel Xeon).", "r²SCAN+rVV10 force constants in VASP, 4 runs (100 to 105 atoms): 398 to 772 s each on 16 vCPUs (AMD EPYC, Intel Xeon).", "r²SCAN+rVV10 elastic constants in VASP, 6 runs (100 to 105 atoms): 621 to 1,071 s each on 16 vCPUs (AMD EPYC, Intel Xeon).", "HSE06 levels in VASP, 4 runs (100 to 105 atoms): 86 to 143 s each on 16 vCPUs (AMD EPYC, Intel Xeon).", "r²SCAN optical spectrum in VASP, 4 runs (100 to 105 atoms): 344 to 538 s each on 16 vCPUs (AMD EPYC, Intel Xeon)."]}